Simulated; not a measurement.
{"formula": "Rb3Pu2HfTe6", "space_group": "C2/m", "property": "plasma frequency and Fermi velocity", "method": {"name": "r²SCAN+rVV10", "program": "The DFT code and BoltzTraP2 26.3.1", "known_error": "In our tests on 28 metals, its plasma frequencies missed the measured ones by 13% in the median and were mostly too high, most of all in the magnets Fe and FeSn, at 1.7 and 2.6 times the measured."}, "notes": ["BoltzTraP2 interpolated the bands from 398 irreducible k-points. The sums over the Fermi surface are at 300 K, without spin–orbit coupling. The plasma frequency is Drude's, unscreened. All electrons are taken to have one mean free path λ, which isn't calculated. Correlations that make electrons heavier are left out.", "In reality an actinide's 5f bands are much changed by spin–orbit coupling and by correlation, which are left out, so these figures are only a rough guide wherever those bands reach the Fermi level.", "These are the figures of the magnetic order that is given, and can change much with that order.", "The remaining notes are on the crystal's structure and ground state.", "A partly filled 5f shell has several states in r²SCAN, and a calculation can end in one that is up to 0.1 eV per atom above the lowest, with another gap and another ranking of the magnetic orders. In our tests, r²SCAN's volumes for metals with moments on plutonium ran from 6% too small to 10% too large.", "The ground state's moments on plutonium are the spins alone, without the orbital moments that spin–orbit coupling brings. The real moments on plutonium, and their order, may be quite different, and in many such metals they vanish.", "DFT can miss strong correlation in the 5f bands of plutonium, so the real states at the Fermi level may be quite different.", "r²SCAN+rVV10 can give a metal moments that are too large, or that the real one lacks, and can choose the wrong order."], "caution": "Some of these results are doubtful; see the notes after them.", "structure": {"cell": {"a": 7.764, "b": 13.563, "c": 8.785, "beta": 107.39}, "sites": [["Rb", "2a", 0, 0, 0], ["Rb", "4g", 0, 0.3251, 0], ["Pu", "4h", 0, 0.1652, 0.5], ["Hf", "2d", 0, 0.5, 0.5], ["Te", "4i", 0.2581, 0, 0.7031], ["Te", "8j", 0.221, 0.3451, 0.6992]], "relaxed_in": "r²SCAN+rVV10", "starting_structure": "a calculated one from the Alexandria database"}, "values": {"plasma_frequency_eV": 0.54, "rms_fermi_velocity_1e5_m_per_s": 0.71, "resistivity_times_mean_free_path_1e-16_ohm_m2": 149, "lowest_plasma_frequency_eV": 0.17, "highest_plasma_frequency_eV": 0.83, "resistivity_times_mean_free_path_along_best_axis_1e-16_ohm_m2": 66.2, "resistivity_times_mean_free_path_along_worst_axis_1e-16_ohm_m2": null, "spin_polarisation_of_current_percent": 100}, "ground_state": {"method": "r²SCAN+rVV10", "program": "dft", "energy_above_hull_meV_per_atom": 6, "magnetic_order": "ferromagnetic", "kind_of_order_is_decided_in_this_method": false}, "notes_on_the_results": {"notes": ["The plasma frequency is 0.83 eV along a, 0.40 along b and 0.17 normal to the ab plane, with a root mean square of 0.54.", "The resistivity times λ is 66.2 × 10⁻¹⁶ Ω m² along a, 246 along b and 1100 normal to the ab plane, with a harmonic mean of 149. A product of over 999 isn't given as a value, since it is only rough, and the k-mesh's noise can make it far too low.", "The mean plasma frequency is 0.54 eV for the majority spin and 0.00 eV for the minority spin, which add in squares. In these sums the two spins have 0.81 and 0.00 states per eV and atom. With one relaxation time, the current's spin polarisation is 100%, in favour of the majority spin.", "A plasma frequency under 0.2 eV may be mostly the k-mesh's noise.", "The remaining notes are on the crystal's structure and ground state.", "The magnetic order is undecided, since the lowest states are too close to rank with confidence."]}, "run_times": {"this_property": ["r²SCAN+rVV10 single point with band energies, 5 runs (12 atoms, 240 k-points, spin-polarised): from 6.9 min (bands at 55 k-points) to 11 min (bands at 320 k-points) on 16 vCPUs (Intel Xeon), summing to 44 min.", "BoltzTraP2, band interpolation and Boltzmann transport, 3 runs (12 atoms, 11 bands): from 3 s (160 irreducible k-points) to 5 s (55 irreducible k-points) on 4 vCPUs, summing to 12 s.", "Together these used 12 vCPU-hours."]}}